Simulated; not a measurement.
{"formula": "Ni2MnSn", "space_group": "Fm-3m", "property": "orbital make-up of the electronic states", "method": {"name": "r²SCAN, with Löwdin's projections of the states", "program": "our DFT code", "known_error": "In our tests on 61 crystals, our DFT code and VASP agreed within 0.05 eV on a centre and 1 point on a share nine times in ten, but another choice of orbitals often changes a share by 10 to 60% of itself, and typically moves a centre by 0.1 eV, or by 0.3 for an early metal's d and 0.7 for a metal's p."}, "notes": ["Our DFT code projects the states on free atoms' orbitals, made orthogonal by Löwdin's method, and our own script averages over energy, so counts and shares are approximate.", "A shell's centre is the mean energy of the middle 80% of its filled states, over all its element's atoms, and its marks are the means around their 10% and 90% points. Its count includes its share of the bonds, so a formally empty shell has one too.", "Energies are from the Fermi level, and states are counted down to −12 eV, or −17 for Sn 5s and Sn 5p. A shell may have gaps between its marks, so its centre is a mean and needn't be a level. Weight in a distant band can pull a mark far out, and the centre too.", "Densities of states are of both spins, and are converged to about 5%, except beside narrow peaks and in dips. Those at the Fermi level are averaged over about 0.1 eV, so beside a steep edge they take in its tail.", "The rest of the states lies in shells that aren't named, such as most elements' outer s, or in no orbital, as between the atoms. Most metals' empty p shells aren't projected on, so their neighbours' counts and shares take in part of that weight.", "These states are calculated without spin–orbit coupling, which would split Sn 5p.", "The remaining notes are on the crystal's structure and ground state.", "r²SCAN can give a metal moments that are too large, or that the real one lacks, and can choose the wrong order."], "structure": {"cell": {"a": 6.019}, "sites": [["Ni", "8c", 0.25, 0.25, 0.25], ["Mn", "4a", 0, 0, 0], ["Sn", "4b", 0.5, 0.5, 0.5]], "relaxed_in": "r²SCAN", "starting_structure": "a measured one from the Crystallography Open Database"}, "values": {"filled_shells": {"Ni 3d": {"electrons_per_atom": 9.0, "centre_eV": -2.08, "lower_mark_eV": -3.7, "upper_mark_eV": -0.9}, "Mn 3d": {"electrons_per_atom": 5.6, "centre_eV": -3.14, "lower_mark_eV": -4.8, "upper_mark_eV": -1.4}, "Sn 5s": {"electrons_per_atom": 1.4, "centre_eV": -8.88, "lower_mark_eV": -10.5, "upper_mark_eV": -4.4}, "Sn 5p": {"electrons_per_atom": 3.3, "centre_eV": -4.33, "lower_mark_eV": -6.5, "upper_mark_eV": -1.3}}, "states_at_the_fermi_level_per_eV_per_atom": 0.5, "mean_states_per_eV_per_atom_in_ranges_from_the_fermi_level": {"−1.5 to 0 eV": 0.92, "−0.3 to 0 eV": 0.62, "0 to 0.3 eV": 0.47, "0 to 1.5 eV": 0.41}, "shares_at_the_fermi_level_percent": {"Ni 3d": 56, "Sn 5p": 18, "Mn 3d": 13, "Sn 5s": 3, "the rest": 10}, "states_at_the_fermi_level_per_eV_per_atom_of_its_element": {"Ni 3d": 0.56, "Mn 3d": 0.27, "Sn 5s": 0.05, "Sn 5p": 0.37}}, "ground_state": {"method": "r²SCAN", "program": "our DFT code", "energy_above_hull_meV_per_atom": 10, "magnetic_order": "ferromagnetic"}, "notes_on_the_results": {"notes": ["Within 1.5 eV of the Fermi level the density of states, per eV and atom and averaged over about 0.1 eV, is highest (2.67) at −1.45 eV. It stays above half of that from −2.48 to −1.23 eV. Within 1.5 eV of the Fermi level it is lowest (0.31) at +0.95 eV."]}, "run_times": {"this_property": ["Our DFT code, r²SCAN single point with density of states (4 atoms, 10×10×10 k-mesh, 19×19×19 k-mesh for the density of states, spin-polarised): 22 s on 4 vCPUs (Intel Xeon)."]}}